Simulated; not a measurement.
{"formula": "Y4PdPt3", "space_group": "Pm", "property": "relaxed structure and formation energy", "method": {"name": "r²SCAN", "program": "our DFT code", "known_error": "On alloys and other crystals with few anions or none in our tests, it missed measured formation enthalpies by 0.05 eV per atom and volumes by 1.5% on average. Its competing phases and elements may have used one too. Put on one zero, their energies agreed within 0.13 meV per atom in nine of ten, but about one magnetic run in fifty ended in another state."}, "notes": ["A learned potential took the relaxation's first steps, and DFT finished it. No distortion of lower symmetry was looked for, except any that an order of spins or orbitals brings, so the crystal may be unstable against one.", "The values with spin–orbit coupling rest on a further run, with no atom moved. All the others leave it out. In our tests on six compounds, our DFT code and VASP differed by 0.01 eV per atom on average in the coupling's effect on the formation energy.", "The hull is built from a list of measured and predicted phases of these elements, in the same method. Most of those were relaxed by a learned potential and then loosely by DFT, which in a few left the potential's cell as it was.", "In our tests the cohesive energies of 22 transition metals missed by 0.4 eV per atom on average, and a compound carries its elements' errors in proportion.", "The states at the Fermi level are averaged over about 0.1 eV.", "A label such as Y1 counts that element's sites, in the structure's order.", "The formation energy is relative to hcp Y (ferromagnetic in r²SCAN, unlike the real metal; the moments lower it by about 40 meV per atom), fcc Pd (ferromagnetic in r²SCAN, unlike the real metal; the moments lower it by about 10 meV per atom) and fcc Pt.", "Our list of phases has no other structure of this formula, so none was compared."], "values": {"formation_energy_eV_per_atom": -1.251, "energy_above_hull_meV_per_atom": 0, "cohesive_energy_eV_per_atom": 5.95, "band_gap_eV": 0.0, "states_at_fermi_level_per_eV_per_atom": 0.58, "unenhanced_sommerfeld_coefficient_mJ_per_K2_per_mol_of_atoms": 1.38, "density_g_per_cm3": 9.84, "volume_Å3_per_atom": 22.1, "magnetic_order": "none", "formation_energy_with_spin_orbit_eV_per_atom": -1.227, "band_gap_with_spin_orbit_eV": 0.0, "states_at_fermi_level_with_spin_orbit_per_eV_per_atom": 0.59, "dimensions_of_bonding": 3, "is_polar": true, "nearest_neighbours_Å": {"Y–Pt": 2.86, "Pd–Pt": 2.87, "Y–Pd": 2.89}, "neighbours": {"Y1": "2 Pd at 2.89 and 3.01 Å, 5 Pt (2 at 2.96, 2 at 2.99 and 1 at 3.03 Å) and 8 Y at 3.69 to 3.79 Å", "Y2": "6 Pt (1 at 2.88, 4 at 2.99 and 1 at 3.01 Å), 1 Pd at 3.02 Å and 8 Y at 3.68 to 3.75 Å", "Y3 and Y4": "5 Pt at 2.86 to 3.01 Å, 2 Pd at 3.00 Å and 8 Y at 3.68 to 3.79 Å", "Pd": "2 Pt at 2.87 Å and 7 Y at 2.89 to 3.02 Å", "Pt1 and Pt2": "7 Y at 2.86 to 3.03 Å and 2 Pt at 2.90 Å", "Pt3": "2 Pd at 2.87 Å and 7 Y (1 at 2.91, 4 at 2.99 and 2 at 3.01 Å)"}, "lowest_mixture_of_other_formulas": [{"formula": "YPt", "space_group": "Pnma", "share_of_atoms": 0.5, "formation_energy_eV_per_atom": -1.351, "structure_is_from": "the Materials Project"}, {"formula": "Y2PdPt", "space_group": "Pmc2_1", "share_of_atoms": 0.5, "formation_energy_eV_per_atom": -1.147, "structure_is_by_analogy": true}], "energy_above_that_mixture_meV_per_atom": -2}, "structure": {"cell": {"a": 5.55, "b": 4.516, "c": 7.055, "beta": 89.92}, "sites": [["Y", "1a", 0, 0, 0], ["Y", "1a", 0.2136, 0, 0.5017], ["Y", "1b", 0.4966, 0.5, 0.8627], ["Y", "1b", 0.7184, 0.5, 0.3706], ["Pd", "1a", 0.5111, 0, 0.1424], ["Pt", "1a", 0.7003, 0, 0.6415], ["Pt", "1b", 0.0103, 0.5, 0.7286], ["Pt", "1b", 0.2083, 0.5, 0.2248]], "relaxed_in": "r²SCAN", "before_relaxation": {"source": "a calculated one from the Open Quantum Materials Database", "space_group": "Pm", "cell": {"a": 5.588, "b": 4.552, "c": 7.053, "beta": 90.01}, "sites": [["Y", "1a", 0, 0, 0], ["Y", "1a", 0.2123, 0, 0.5024], ["Y", "1b", 0.4961, 0.5, 0.8628], ["Y", "1b", 0.7149, 0.5, 0.3707], ["Pd", "1a", 0.5091, 0, 0.1425], ["Pt", "1a", 0.7, 0, 0.6418], ["Pt", "1b", 0.0105, 0.5, 0.7275], ["Pt", "1b", 0.2038, 0.5, 0.225]]}}, "notes_on_the_results": {"notes": ["The relaxed crystal is itself among the listed phases, one from OQMD.", "No lower state came from starting with parallel or opposed spins."]}, "run_times": {"relaxation_and_ground_state": ["The learned potential PET-MAD, first guess at the structure, which DFT may not use (8 atoms): 18 s on 4 vCPUs (AMD EPYC).", "Our DFT code, r²SCAN single point, 12 runs (8 atoms): from 19 s (180 k-points, light settings) to 44 s (180 k-points, spin-polarised, light settings) on 4 vCPUs (AMD EPYC), summing to 6.6 min.", "Our DFT code, r²SCAN single point (8 atoms, 480 k-points): 19 s on 16 vCPUs (AMD EPYC).", "Our DFT code, r²SCAN relaxation (8 atoms, 224 k-points, 5 steps): 29 s on 16 vCPUs (AMD EPYC).", "Our DFT code, r²SCAN single point with band energies (8 atoms, 240 k-points, bands at 366 k-points): 44 s on 16 vCPUs (Intel Xeon).", "Our DFT code, r²SCAN single point with density of states (8 atoms, 96 k-points, 768-point k-mesh for the density of states): 17 s on 16 vCPUs (AMD EPYC).", "Our DFT code, r²SCAN+SOC single point with density of states (8 atoms, 96 k-points, 768-point k-mesh for the density of states): 63 s on 16 vCPUs (AMD EPYC).", "Together these used 73 vCPU-minutes."]}}